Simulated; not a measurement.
{"formula": "NaInSnS4", "space_group": "I-4", "property": "point defect", "of": {"defect": "F on S's site"}, "method": {"name": "r²SCAN+rVV10 supercell at one k-point, searched from several starting structures in PBEsol, corrected for its size, and set against HSE06's band edges", "program": "VASP 6.6.1, with our DFT code for the band edges and the permittivity, and pydefect 0.10.1 for the correction"}, "notes": ["Charges from +1 to −3 were calculated, in a supercell of 56 atoms whose images lie 12.8 Å apart. There, at one mean-value k-point, away from Γ, VASP relaxed 20 defect structures with PBEsol, and then, with r²SCAN+rVV10, the best at each charge that the defect held. A relaxation stops, often at its first step in the second functional, once it is predicted to gain under 4 meV more in the first or 8 meV in the second, and that gain is counted. One that runs out of steps may have up to 50 meV left. The size correction (after Kumagai and Oba) uses a static permittivity of 7.5 to 9.8 by axis.", "The remaining notes are on the crystal's structure and ground state.", "The gap in r²SCAN+rVV10 is typically 20 to 30% too narrow, by our tests."], "caution": "Some of these results are doubtful; see the notes after them.", "structure": {"cell": {"a": 6.399, "c": 8.996}, "sites": [["Na", "2a", 0, 0, 0], ["In", "2c", 0, 0.5, 0.25], ["Sn", "2b", 0, 0, 0.5], ["S", "8g", 0.2242, 0.2227, 0.3563]], "relaxed_in": "r²SCAN+rVV10", "starting_structure": "a calculated one from the Alexandria database"}, "values": {"host_band_gap_eV": 3.17, "stable_charges": [1, -1], "further_charges_may_be_stable": true, "transition_levels": [{"charges": "+1/-1", "above_valence_band_eV": 2.09, "below_conduction_band_eV": 1.08}], "formation_energy_with_fermi_level_at_valence_band_top_eV": {"+1": -0.86, "0": 1.3, "-1": 3.32, "-2": 6.62, "-3": 9.99}, "formation_energy_with_fermi_level_in_mid_gap_eV": 0.73, "growth_for_these_energies": {"favours_the_defect": "most", "chemical_potentials_from_elements_at_0_K_eV": {"F": -3.65, "S": -0.52}, "in_equilibrium_with": ["the phases into which the crystal would decompose, in its place", "solid SnS₂ from the Materials Project", "solid Na₃In₃SnS₈ from Alexandria", "solid NaF from the Materials Project", "solid Sn₂S₃ from the Materials Project", "solid NaIn₃S₅ from the Materials Project"]}, "capture_of_a_carrier": {"charge_before": -1, "captures": "hole", "zero_phonon_line_eV": 2.02, "relaxation_energy_eV": 1.33, "mean_phonon_energy_meV": null, "huang_rhys_factor": null, "classical_barrier_to_nonradiative_capture_eV": null, "emission_peak_if_radiative_eV": 0.69, "emission_width_at_300_K_eV": 0.62}}, "ground_state": {"method": "r²SCAN+rVV10", "program": "our DFT code", "energy_above_hull_meV_per_atom": 81, "magnetic_order": "none"}, "notes_on_the_results": {"notes": ["Aligned by the mean electrostatic potential, HSE06's valence-band top lies 0.39 eV below r²SCAN+rVV10's, and its conduction-band bottom 0.19 eV above r²SCAN+rVV10's, whose gap is 2.60 eV with the supercell's settings. These values leave out spin–orbit coupling, which hardly changes the ground state's gap. Unless it is said below, a deep level stays put while those edges move, so its depth changes by that edge's shift.", "The level (+1/−1) takes more than one electron at once, but there the charge 0 lies 0.07 eV higher, so near that a negative U isn't shown.", "At a charge of +1, it has 1 Sn at 2.12 Å, 1 In at 2.25 Å and 1 Na at 2.85 Å, where S had 1 Sn at 2.40 Å, 1 In at 2.47 Å and 1 Na at 2.82 Å, and lies 0.8 Å off the site. At a charge of −1, it has 1 Na at 2.15 Å, 1 Sn at 2.25 Å and 1 In at 2.33 Å, where S had 1 Sn at 2.40 Å, 1 In at 2.47 Å and 1 Na at 2.82 Å (of which 1 In is now 3.32 Å away), and lies 1.6 Å off the site.", "At a charge of −3 it or the atoms near it can rearrange, but the best such structure that was found misses being stable by 0.32 eV where it comes nearest: it has 1 Na at 2.11 Å, 1 In at 2.19 Å and 1 Sn at 2.57 Å, where S had 1 Sn at 2.40 Å, 1 In at 2.47 Å and 1 Na at 2.82 Å (of which 1 In is now 3.21 Å away), and lies 1.6 Å off the site, and 2 In atoms have moved 0.6 to 0.7 Å off their sites.", "These energies put the crystal 79 meV per atom above its competing phases of other formulas, so it is taken as level with them, which narrows the chemical potentials' range or fixes them.", "At a charge of −1 the defect can capture a hole from the valence-band top, which frees 2.02 eV. The atoms then rearrange, by 17.8 amu^½ Å in mass-weighted distance, and give 1.33 eV to phonons, so the emission peaks at 0.69 eV. Of that relaxation, 0.12 eV is the correction for the cell's size, mostly for the ions' polarisation beyond it. The motion and its forces are only those within the cell. An atom moves by 1.5 Å or more, so that distance is too long if a like site lies nearer. By the forces that set off that motion, the phonons' mean energy is 13 meV, and so the Huang–Rhys factor is 103. That makes the band 0.31 eV wide at half its height in the cold, and 0.62 eV at 300 K. The two states' parabolas cross 0.09 eV up, which is the classical barrier to capture without light. Any error in HSE06's gap passes into these energies. This capture is at the level (0/−1), 2.02 eV above the valence-band top and 1.15 eV below the conduction-band bottom. That isn't among the levels above, since the state at a charge of 0 misses being stable by 0.07 eV where it comes nearest. In that state, with one unpaired electron and 75% of the atoms' spin on one Sn and two S, it has 1 In at 2.13 Å, 1 Na at 2.23 Å and 1 Sn at 2.49 Å, where S had 1 Sn at 2.40 Å, 1 In at 2.47 Å and 1 Na at 2.82 Å, and lies 0.9 Å off the site. One pair of parabolas doesn't describe so long a move, so the phonons' energy, the Huang–Rhys factor and the barrier can't be trusted. The hole is taken from its band's edge, though by this method it first traps itself in this crystal, by 0.33 eV, which would lower the zero-phonon line by as much. In our tests in GaN, this method's emission peaks were 0.15 to 0.9 eV too low.", "At a charge of +1, −1 and −3 at least one starting structure didn't settle, or rearranged the whole cell, and is left out.", "F₂ is taken as no richer than at 1000 K and 1 bar, and all else is at 0 K. With the Fermi level less than 0.86 eV above the valence-band top its energy is below zero, so it would form until it had pushed the Fermi level back. No growth is in equilibrium with so unstable a crystal. Its own atoms' chemical potentials are on average 0.08 eV higher than those that are used, and one element's may be many times that, which would shift the formation energies, but not the levels.", "The size correction reaches 1.8 eV, so the energy at a charge of −3 is less sure. Only the nearest neighbours are listed, so longer bonds may be left out. HSE06 often makes so wide a gap too narrow, by a few tenths of an eV or, in the widest, by over 2 eV, so levels may lie further from one edge or both than is given, and one just inside the true gap may be missed. The edges' error also passes into the formation energies of charged states, and of those with a shallow or localised carrier.", "The remaining notes are on the crystal's structure and ground state.", "The crystal lies 81 meV per atom above another structure of this formula, one from our own calculations in space group P2/m."], "on_the_method": {"known_error": "Twenty donors' levels were 0.15 eV from measured ones on average, but the seven deeper than 0.1 eV were 0.4 off and the worst 1.4; formation energies were 0.5 eV off for Schottky and Frenkel pairs, nearly all in halides, and a like calculation of neutral oxygen vacancies was 0.8 eV off."}}, "run_times": {"this_property": ["Our DFT code, r²SCAN single point, 2 runs (7 atoms): 8 s (4×4×4 k-mesh) and 12 s (192 k-points) on 4 vCPUs (Intel Xeon).", "Our DFT code, r²SCAN single point with band energies, 3 runs (7 atoms): from 6 s (4×4×4 k-mesh, bands at 3 k-points) to 17 s (4×4×4 k-mesh, bands at 75 k-points) on 4 vCPUs (Intel Xeon), summing to 31 s.", "Our DFT code, HSE06 single point with band energies (7 atoms, 4×4×4 k-mesh, bands at 2 k-points): 33 s on 16 vCPUs (Intel Xeon).", "Our DFT code, r²SCAN DFPT Γ-point phonons, permittivity and Born charges with their ground state (7 atoms, 75 k-points, further k-points of its own for the field's response): 21 s on 16 vCPUs (Intel Xeon).", "pydefect, finite-size charge corrections, 22 runs: 1 to 3 s each on 4 vCPUs, summing to 49 s.", "Its runs, timed or not, include those on the perfect crystal, and any on an element, but not those behind its hull of competing phases."]}}